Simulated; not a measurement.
{"formula": "K2Hg3Ge2S8", "space_group": "Aea2", "property": "band gap", "method": {"name": "HSE06, without phonons or spin–orbit coupling, but for the values that name the coupling", "program": "dft", "known_error": "In our tests on 150 semiconductors to which it gave 1 to 4 eV, HSE06 missed the measured gap by 0.3 eV on average, and was up to about 1 eV too narrow in ionic ones."}, "notes": ["The change that spin–orbit coupling makes to the gap is from HSE06 made self-consistent with it.", "Coordinates of k are in the reciprocal axes of the conventional cell."], "values": {"band_gap_eV": 2.33, "gap_type": "indirect", "valence_top_at": "zone-boundary point k = (0, 1, 0)", "conduction_bottom_at": "Γ", "least_direct_gap_eV": 2.99, "least_direct_gap_at": "zone-boundary point k = (0, 1, 0)", "band_gap_with_spin_orbit_eV": 2.32, "least_direct_gap_with_spin_orbit_eV": 2.96}, "measured": ["The measured optical gap is 2.64 eV, at an unstated temperature, taken here to be of the form with space group Aea2 (quoted by Reshak and Azam, Optical Materials, 2014).", "A measured optical gap includes the effect of vibrations, which usually narrow it, by as much as 1 eV in the widest gaps. The exciton's binding lowers it too, and only some calculations include that. It can lie above a calculated one where the gap is indirect or forbidden, or where it is read from a Tauc plot, which depends on the kind of transition that is assumed.", "Measured: band gap 2.64 eV (powder, 298 K, diffuse reflectance).", "Measured: band gap 2.64 eV (α, orthorhombic)."], "structure": {"cell": {"a": 19.219, "b": 9.723, "c": 8.176}, "sites": [["K", "8b", 0.1185, 0.207, 0], ["Hg", "4a", 0, 0, 0.3578], ["Hg", "8b", 0.2447, 0.4598, 0.1827], ["Ge", "8b", 0.1327, 0.2148, 0.5027], ["S", "8b", 0.0346, 0.233, 0.3553], ["S", "8b", 0.123, 0.0233, 0.6519], ["S", "8b", 0.1321, 0.4055, 0.6549], ["S", "8b", 0.2266, 0.211, 0.3545]], "relaxed_in": "r²SCAN+rVV10", "starting_structure": "a measured one from the Crystallography Open Database"}, "ground_state": {"method": "r²SCAN+rVV10", "program": "dft", "energy_above_hull_meV_per_atom": 0, "band_gap_eV": 1.72, "band_gap_with_spin_orbit_eV": 1.71, "magnetic_order": "none"}, "run_times": {"this_property": ["HSE06 single point with band energies (30 atoms, 16 k-points, bands at 3 k-points): 49 s on 32 vCPUs (AMD EPYC).", "HSE06 single point with band energies (30 atoms, 9 k-points, bands at 1 k-point): 39 s on 16 vCPUs (AMD EPYC).", "HSE06+SOC single point with band energies (30 atoms, 9 k-points, bands at 1 k-point): 3.0 min on 32 vCPUs (Intel Xeon).", "Together these used 2.2 vCPU-hours."]}}